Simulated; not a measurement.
{"formula": "K2Zn2CrSe4", "space_group": "C2/m", "property": "Bader charges", "method": {"name": "r²SCAN+rVV10, with Bader's analysis of the density", "program": "our DFT code", "known_error": "In our tests on over 100 crystals, our DFT code's and VASP's mean charges of an element differed by 0.01 e in the median, and by about 0.3 e at most, in perchlorates, where our DFT code's match a calculation with all the electrons."}, "notes": ["Sites are numbered by element in the order of the structure's list, and are given only where an element's atoms differ by 0.05 e or more.", "A Bader charge is not an oxidation state: in a salt it's usually smaller, and in an alloy it also counts how the atoms share the space.", "Our own script averages the atoms' charges, and gives any maximum of the density on a bond between two like atoms of a non-metal or metalloid to those atoms.", "The remaining notes are on the crystal's structure and ground state.", "Without a U, the gap in r²SCAN+rVV10 of a compound with moments on an open d shell can be several times too narrow.", "r²SCAN+rVV10 can choose the wrong magnetic order, or give one to a crystal that really has none."], "structure": {"cell": {"a": 15.947, "b": 3.881, "c": 7.435, "beta": 107.64}, "sites": [["K", "4i", 0.1227, 0, 0.5377], ["Zn", "4i", 0.3283, 0, 0.0101], ["Cr", "2a", 0, 0, 0], ["Se", "4i", 0.2172, 0, 0.1988], ["Se", "4i", 0.4789, 0, 0.2151]], "relaxed_in": "r²SCAN+rVV10", "starting_structure": "a calculated one from the Alexandria database"}, "values": {"mean_charges_e": {"K": 0.81, "Zn": 0.79, "Cr": 1.08, "Se": -1.07}, "charges_of_unlike_sites_e": {"Se1": -1.03, "Se2": -1.1}, "mean_basin_volumes_Å3": {"K": 21.0, "Zn": 13.8, "Cr": 14.1, "Se": 33.9}}, "ground_state": {"method": "r²SCAN+rVV10", "program": "our DFT code", "energy_above_hull_meV_per_atom": 8, "magnetic_order": "antiferromagnetic"}, "run_times": {"this_property": ["Our DFT code, r²SCAN+rVV10 single point with Bader charges (18 atoms, 96 k-points, spin-polarised): 51 s on 16 vCPUs (Intel Xeon)."]}}